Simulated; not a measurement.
{"formula": "K2PCl5", "space_group": "I4mm", "property": "band gap", "method": {"name": "HSE06, without phonons or spin–orbit coupling, but for the values that name the coupling", "program": "dft", "known_error": "In our tests on 150 semiconductors to which it gave 1 to 4 eV, HSE06 missed the measured gap by 0.3 eV on average, and was up to about 1 eV too narrow in ionic ones."}, "notes": ["Coordinates of k are in the reciprocal axes of the conventional cell."], "structure": {"cell": {"a": 7.176, "c": 8.381}, "sites": [["K", "4b", 0, 0.5, 0], ["P", "2a", 0, 0, 0.2482], ["Cl", "2a", 0, 0, 0.0023], ["Cl", "8c", 0.2382, 0.2382, 0.25]], "relaxed_in": "r²SCAN+rVV10", "starting_structure": "a calculated one from the Alexandria database"}, "values": {"band_gap_eV": 3.82, "gap_type": "indirect", "valence_top_at": "zone-boundary point k = (0.5, 0.5, 0.5)", "conduction_bottom_at": "zone-boundary point k = (0.5, 0, 0.5)", "least_direct_gap_eV": 4.1, "least_direct_gap_at": "zone-boundary point k = (0.5, 0, 0.5)", "band_gap_with_spin_orbit_eV": 3.82}, "ground_state": {"method": "r²SCAN+rVV10", "program": "dft", "energy_above_hull_meV_per_atom": 55, "band_gap_eV": 3.09, "magnetic_order": "none"}, "notes_on_the_results": {"notes": ["Spin–orbit coupling doesn't change the gap in r²SCAN on this structure, and so is taken not to change HSE06's."]}, "run_times": {"this_property": ["HSE06 single point with band energies (8 atoms, 3×3×3 k-mesh, bands at 4 k-points): 7 s on 16 vCPUs (Intel Xeon).", "r²SCAN single point, 2 runs (8 atoms): 6 s (75 k-points) and 9 s (192 k-points) on 4 vCPUs (Intel Xeon).", "r²SCAN single point with band energies, 2 runs (8 atoms, 75 k-points): 10 s (bands at 9 k-points) and 14 s (bands at 38 k-points) on 4 vCPUs (Intel Xeon).", "r²SCAN+SOC single point with band energies (8 atoms, 75 k-points, with a search for the band edges over many further k-points): 21 s on 16 vCPUs (Intel Xeon).", "Together these used 10 vCPU-minutes.", "Of these, the runs added for a study of the band edges with spin–orbit coupling (methods run: r²SCAN, r²SCAN+SOC) used 8.2 vCPU-minutes.", "A calculation may also rest on runs that weren't added for it."]}}